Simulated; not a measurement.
{"property": "capture of carriers at a defect's level", "host": "monoclinic ZrO₂", "formula": "ZrO2", "space_group": "P2_1/c", "defect": "Ba on a site of Zr", "symbol": "Ba_Zr", "level": "(-1/-2)", "series": ["Capture at the levels of Ba_Zr in monoclinic ZrO₂", "Capture at the (-1/-2) level of Ba_Zr in monoclinic ZrO₂, alone and with a neighbouring defect", "Capture at the (-1/-2) level of defects on a site of Zr in monoclinic ZrO₂", "Capture at the (-1/-2) level of Ba on a cation's site, in several hosts"], "method": "Every value is calculated by DFT, and not measured, in our plane-wave PAW DFT code. Each is under its method's name: the screened hybrid HSE06; DD-r²SCAN, which is r²SCAN with a share of 1/ε∞ = 0.206 of unscreened exact exchange; the middle-range hybrid HISS; or plain r²SCAN, whose gap is too narrow. The cell has 144 sites, on r²SCAN's lattice, with one mean-value k-point and smooth cutoffs centred on 510 eV (HSE06 and HISS) and 540 eV (DD-r²SCAN and r²SCAN). Each charge's start came from a search of many sites, shapes and spins in r²SCAN and HSE06, on an earlier build. HSE06 relaxed those starts. To find two states that a downhill path joins, one charge's structure is then given the other charge and relaxed. Each method relaxed both states at those spins, and followed each along the line through the minima, with closed shells kept unpolarised. Lower electronic states were searched for at both minima's structures, and not at the other points. The points take a looser SCF tolerance than the default, which moved a test's energy by under 0.2 meV. Where the carrier leaves its orbital on the defect, the difference of the two curves is extended as a straight line. Levels have Kumagai and Oba's correction (Phys. Rev. B 89, 195205), and count from that method's own band edges. The ions beyond the cell are added, as a second vibration that a point charge displaces, to the relaxation energies, Huang–Rhys factors, light, barriers and cross-sections. Cross-sections follow Alkauskas, Yan and Van de Walle (Phys. Rev. B 90, 075202), on each method's anharmonic curves. All take HSE06's electron–phonon coupling with the bands within 26 meV of the edge, uncorrected for the cell's charge, and a point charge's Sommerfeld factor at HSE06's harmonic mean mass. That analysis is by our own code. There is no spin–orbit coupling, dispersion term, vibrational entropy or narrowing of the gap by vibrations.", "lab_check": {"result": "This kind missed most of the marks that were set before it was compared with measurements. Only its levels passed. The figures are HSE06's, mostly for Si, Ge and GaN, and no gate oxide or silicon nitride was checked.", "levels": "Passed in HSE06 and DD-r²SCAN, and missed in the other two. 55 of 57 were found, and missed by 0.13 eV on average (10% of the gap), and by up to 0.67. DD-r²SCAN's missed by 0.13, HISS's by 0.18 and r²SCAN's by 0.28. Differences within a host missed by 0.14 eV, which is 90% of their mean size, though those over 0.2 eV had the right sign in 93% of pairs. The only three in oxides (Ga₂O₃ and ZnO) were all about 0.4 eV too shallow (34 to 71% of their depth). HSE06's gaps of GaN and AlN are 8% too narrow, and the other hybrids' 5 to 16% too wide. Oxides' gaps may be further off.", "relaxation_energies": "Missed. 20 were too large by 0.17 eV on average (53% of the measured mean), as an offset and not a factor, and the other hybrids' were larger still. In GaN about 0.07 eV of that comes from how the measured ones are defined. Changes within a host were good to 28%, and those over 0.1 eV had the right sign in 96% of pairs. Ten phonon energies were 37% too low, largely as they leave out the ions beyond the cell.", "light": "Missed. All 16 energies were too low, by 0.45 eV on average (17%; DD-r²SCAN's missed by 12% and HISS's by 11%) and by up to 1.3 in ZnO, though changes over 0.2 eV within a host all had the right sign. Ten widths in GaN were within 11% on average, but their order was unreliable.", "cross_sections": "Missed badly. 30 of 44 got a value. The 16 that release under three times their relaxation energy were off by a median factor of 10, and by up to 10⁵. The other 14 were off by a median factor of about 6,000, and by up to 10¹⁰ or more, nearly all too low, as were all 7 at attractive centres.", "barriers": "Missed. The cross-sections' own had a value for only 11, which missed by 0.02 eV on average, or as much as their size. Of the 16 classical barriers on the curves, 8 were under 0.1 eV, and the rest were 0.12 to 2.3 eV. So a high barrier or a small cross-section here doesn't show that the real capture is slow."}, "known_error": "A random sample, of 69 levels of 25 defects, was repeated in HSE06 in a cell about twice as large, at one k-point. In gaps over 2 eV the levels moved by 0.3% of the gap on average, the relaxation energies by 1.5% of their mean and the barriers by 5% of theirs. In narrower gaps those were 1.3%, 7% and 27%, the last mostly in a few cases. Cross-sections typically moved under twofold, but at worst by over 10⁵ (in Ge). By the later, fuller set of those repeats, about one in nine distances between the minima, and one in seven Huang–Rhys factors, moved by 10% or more. Searching 26 crossings in all coordinates changed their barriers by about 20% of their mean, and lowered 5 by over 0.1 eV. In a small cell, VASP's HSE06 repeated 172 sums of the two relaxation energies to 0.3% of their mean in the wider gaps, and to 0.5% in the narrower. In one more it ended in another electronic state, and was 55% higher. A barrier that rests on an extended curve is rough. Searching 61 defects again, with three times the random moves, found a lower state at 7 of their 183 stable charges (4%).", "definitions": "Q is the mass-weighted distance along the straight line from the higher charge's minimum (x = 0) to the lower's (x = 1). A charge's relaxation energy is its energy at the other's structure above its own minimum. Its phonon energy is from the cell's curvature along Q about that minimum, and its Huang–Rhys factor counts the phonons in its relaxation. A barrier on the curves is the least classical energy at which the two states meet, with the carrier at its band's edge. Tunnelling or a crossing off the line can make a real activation energy far lower, and a repulsive centre's field adds to it. Marcus's is (released − λ)²/4λ, for the mean relaxation energy λ, where the two are within twofold. A capture is inverted if it releases more than the final charge's relaxation energy. Light's energies are vertical ones, between the level and that band's edge. They're given where they lie in the gap and both charges keep the carrier on the defect, and don't show that it glows. A width is at half height, for a Gaussian. It takes one vibration along the line for all those in the cell, and so is narrower than they would give wherever soft and stiff ones both take part. A cross-section is for direct capture by many phonons alone, into one final structure, and is the coefficient over √(3kT/m), with the density-of-states mass. It leaves out capture through excited or hydrogen-like states, other vibrations, Auger capture and light, so a real one can be far larger. The carrier is taken to be in its band, though many oxides trap holes by themselves. A host's atom between the sites, with an empty site beside it, has sometimes just swung aside by about 1 Å, with its bonds whole. A small v is a vacancy.", "notes_with_values_in_HSE06_unless_they_name_another_method": ["In this host HSE06 traps a hole with no defect, about 0.18 eV from its band's edge. So a defect binds one only by as much as its level is deeper than that.", "Some of these results are doubtful; see the notes after them."], "band_gap_eV": {"HSE06": 5.29, "DD-r²SCAN": 6.01, "HISS": 6.14, "r²SCAN": 4.15}, "level_above_valence_band_eV": {"HSE06": 1.48, "DD-r²SCAN": 1.88, "HISS": 1.94, "r²SCAN": 0.83}, "distance_between_the_minima_u½Å": {"HSE06": 4.02, "DD-r²SCAN": 4.03, "HISS": 4.04, "r²SCAN": 3.5}, "longest_move_of_an_atom_Å": {"HSE06": 0.34, "DD-r²SCAN": 0.32, "HISS": 0.39, "r²SCAN": 0.23}, "part_of_each_relaxation_energy_from_ions_beyond_the_cell_eV": 0.27, "states": [{"charge": -1, "net_spin_μB": 1, "structure_in_HSE06": "One Ba lies 0.37 Å from a 7-fold site of Zr, with 8 O at 2.38 to 3.28 Å.", "relaxation_energy_eV": {"HSE06": 1.23, "DD-r²SCAN": 1.3, "HISS": 1.46, "r²SCAN": 0.79}, "phonon_energy_meV": {"HSE06": 25, "DD-r²SCAN": 26, "HISS": 28, "r²SCAN": 24}, "Huang_Rhys_factor": {"HSE06": 41.0, "DD-r²SCAN": 43.0, "HISS": 46.0, "r²SCAN": 25.0}}, {"charge": -2, "net_spin_μB": 0, "structure_in_HSE06": "One Ba lies on a 7-fold site of Zr, with 7 O at 2.35 to 2.58 Å.", "relaxation_energy_eV": {"HSE06": 1.62, "DD-r²SCAN": 1.67, "HISS": 1.78, "r²SCAN": 1.39}, "phonon_energy_meV": {"HSE06": 26, "DD-r²SCAN": 26, "HISS": 27, "r²SCAN": 27}, "Huang_Rhys_factor": {"HSE06": 55.0, "DD-r²SCAN": 56.0, "HISS": 59.0, "r²SCAN": 44.0}}], "electron_capture": {"reaction": "Ba_Zr(-1) + e⁻ → Ba_Zr(-2)", "centre": "repulsive", "energy_released_eV": {"HSE06": 3.81, "DD-r²SCAN": 4.13, "HISS": 4.2, "r²SCAN": 3.32}, "Marcus's_barrier_eV": {"HSE06": 0.99, "DD-r²SCAN": 1.18, "HISS": 1.02, "r²SCAN": 1.14}, "emitted_light_eV": {"HSE06": 2.19, "DD-r²SCAN": 2.47, "HISS": 2.42, "r²SCAN": 1.93}, "its_width_at_0_K_eV": {"HSE06": 0.59, "DD-r²SCAN": 0.6, "HISS": 0.62, "r²SCAN": 0.57}, "absorbed_light_that_frees_the_carrier_eV": {"HSE06": 5.04, "DD-r²SCAN": 5.44, "HISS": 5.66, "r²SCAN": 4.11}, "direct_multiphonon_cross_section_at_300_K_cm²": {"HSE06": 1.2e-23, "DD-r²SCAN": "under 1e-24", "HISS": 1.6e-24}, "in_HSE06": {"coupling_eV_per_u½Å": 0.03, "coupling_taken_at": "Ba_Zr(-2)", "Sommerfeld_factor_at_300_K": 0.012, "coefficient_at_300_K_cm³_per_s": 8.2e-17, "cross_section_cm²": {"150 K": "under 1e-24", "450 K": 9.4e-22}, "its_activation_energy_near_300_K_eV": 0.27}}, "hole_capture": {"reaction": "Ba_Zr(-2) + h⁺ → Ba_Zr(-1)", "centre": "attractive", "energy_released_eV": {"HSE06": 1.48, "DD-r²SCAN": 1.88, "HISS": 1.94, "r²SCAN": 0.83}, "barrier_rests_on_an_extended_curve_in": "HSE06, DD-r²SCAN and HISS", "barrier_on_the_curves_eV": {"HSE06": 0.02, "HISS": 0.06, "r²SCAN": 0.0}, "Marcus's_barrier_eV": {"HSE06": 0.0, "DD-r²SCAN": 0.03, "HISS": 0.02, "r²SCAN": 0.02}, "emitted_light_eV": {"HSE06": 0.25, "DD-r²SCAN": 0.57, "HISS": 0.48}, "its_width_at_0_K_eV": {"DD-r²SCAN": 0.45}, "absorbed_light_that_frees_the_carrier_eV": {"HSE06": 3.1, "DD-r²SCAN": 3.54, "HISS": 3.72, "r²SCAN": 2.22}, "doubts_on_the_cross_section": "With the coupling at Ba_Zr(-2) instead, HSE06 gives 6.3e-15 cm². A value over 1.3e-14 cm² passes what s-wave scattering allows at 300 K, so it only shows that the capture is very fast.", "direct_multiphonon_cross_section_at_300_K_cm²": {"HSE06": 7.2e-14, "DD-r²SCAN": 9.5e-15, "HISS": 2.4e-14}, "its_range_among_the_hybrids_in_decades": 0.9, "in_HSE06": {"coupling_eV_per_u½Å": 0.0081, "coupling_taken_at": "Ba_Zr(-1)", "Sommerfeld_factor_at_300_K": 26.0, "coefficient_at_300_K_cm³_per_s": 4.6e-07, "cross_section_cm²": {"150 K": 1.3e-13, "450 K": 5.1e-14}, "its_activation_energy_near_300_K_eV": -0.02}}, "agreement_between_methods": {"the_level_lies": {"in the gap's lower half": "HSE06, DD-r²SCAN, HISS and r²SCAN"}, "the_lower_barrier_on_the_curves_is": {"the hole's": "HSE06, DD-r²SCAN, HISS and r²SCAN"}, "the_electron's_capture_is": {"inverted": "HSE06, DD-r²SCAN, HISS and r²SCAN"}, "the_hole's_capture_is": {"inverted": "HSE06, DD-r²SCAN, HISS and r²SCAN"}, "range_of_λ_among_the_hybrids_as_percent_of_its_mean": 13}, "atoms_in_HSE06": {"orbital_that_takes_the_carrier": "By Löwdin's projections at x = 0.5 and one k-point, which can make like atoms differ, it has 41% on O9 (mostly p) and 38% on O3 (mostly p), and 8% on the half of the atoms that is furthest from the defect.", "bonds_and_near_distances_that_change_most_Å_from_-1_to_-2": ["O3–O9 2.06 → 2.39", "Zr2–O3 2.957 → 3.278", "O9–Zr1 2.745 → 2.480", "O8–Ba1 3.277 → 3.470", "Zr1–O10 2.099 → 2.246", "O9–Zr3 2.145 → 2.044", "O3–Ba1 2.452 → 2.352"], "columns": "atom | place at x = 0, in Å from the defect's middle | move to x = 1, in Å | moments at x = 0 and 1, in μB | Bader charges likewise", "nearest_atoms": ["Ba1 | 0.00 0.00 0.00 | 0.17 -0.09 -0.01 | 0.03 0.00 | 1.57 1.55", "O1 | -0.94 -2.08 0.66 | 0.00 0.00 0.02 | 0.00 0.00 | -1.31 -1.31", "O2 | 1.15 1.47 1.53 | 0.00 0.01 0.01 | 0.00 0.00 | -1.37 -1.37", "O3 | -2.19 0.93 -0.57 | 0.34 0.04 0.02 | 0.42 0.00 | -1.10 -1.32", "O4 | -0.60 -0.93 -2.29 | 0.01 -0.01 0.00 | 0.00 0.00 | -1.32 -1.32", "O5 | 1.54 1.50 -1.39 | 0.04 0.01 -0.03 | 0.00 0.00 | -1.37 -1.37", "O6 | 1.47 -1.37 1.68 | 0.04 -0.04 0.05 | 0.00 0.00 | -1.38 -1.38", "O7 | 1.92 -1.43 -1.20 | 0.07 -0.05 -0.03 | 0.00 0.00 | -1.38 -1.38", "O8 | -1.80 1.65 2.19 | -0.04 0.02 0.01 | 0.00 0.00 | -1.36 -1.36", "Zr1 | -2.69 2.57 0.49 | -0.01 -0.13 -0.15 | 0.00 0.00 | 2.71 2.70", "O9 | -4.01 1.20 -1.49 | -0.05 0.12 0.09 | 0.49 0.00 | -1.06 -1.38", "Zr2 | -4.86 -0.27 -0.09 | -0.03 0.05 -0.03 | 0.00 0.00 | 2.73 2.73", "O10 | -3.79 3.98 1.59 | -0.01 -0.01 -0.02 | 0.00 0.00 | -1.40 -1.40", "Zr3 | -4.50 2.86 -2.76 | -0.01 -0.05 0.04 | 0.01 0.00 | 2.72 2.71"]}, "curves_in_HSE06": {"columns": "x | Q in u½Å | the cell's energy in eV above its own minimum, of Ba_Zr(-1) | of Ba_Zr(-2). Brackets mark a point that the curve leaves out, as one charge's electrons are changing their state there or before it, and a dash one that wasn't obtained.", "points": ["-1.34 | -5.37 | 2.603 | (7.178)", "-1.00 | -4.00 | 1.410 | 5.512", "-0.67 | -2.69 | 0.614 | 3.869", "-0.35 | -1.39 | 0.157 | 2.485", "0.00 | 0.00 | 0.000 | 1.348", "0.25 | 1.00 | 0.075 | 0.748", "0.50 | 2.01 | 0.285 | 0.329", "0.75 | 3.01 | 0.599 | 0.081", "1.00 | 4.02 | 0.964 | 0.000", "1.33 | 5.33 | (1.241) | 0.139", "1.68 | 6.74 | – | 0.605", "2.03 | 8.14 | – | 1.411", "2.38 | 9.56 | – | 2.615"]}, "host_crystal": {"primitive_cell_Å": ["5.1534 0.0000 -0.0098", "0.0000 5.2249 0.0000", "-0.8617 0.0000 5.2606"], "supercell_matrix": [[-1, -2, -1], [1, -2, 1], [-2, 1, 1]], "nearest_image_Å": 12.5, "means_over_directions_in_r²SCAN": {"optical_permittivity": 4.86, "static_permittivity": 20.1, "mean_longitudinal_optical_phonon_meV": 87}, "masses_of_one_band_and_valley_in_HSE06": {"electron": {"density_of_states": 3.1, "harmonic_mean": 1.4}, "hole": {"density_of_states": 3.3, "harmonic_mean": 2.6}}}, "notes_on_the_results": {"notes_with_values_in_HSE06_unless_they_name_another_method": ["Ba_Zr(-1) is never the lowest charge (a negative U), by at least 0.14 eV: 0 and -2 are equal at 1.62 eV from the valence band's edge.", "In r²SCAN an atom ended over 0.25 Å from its start, so the values are for another structure than HSE06's."]}, "run_times": ["HSE06 relaxation and search for lower electronic states in our DFT code, 3 runs (144 atoms): 24 to 26 s each on one H100.", "HSE06 in our DFT code: both charges' relaxations, the points of both curves, and the searches for lower electronic states (144 atoms): 159 s on one H100.", "HSE06 relaxation of the perfect supercell, and band edges in the primitive cell, in our DFT code (144 atoms): 16 s on one H200.", "HSE06 electron–phonon couplings with the band edges in our DFT code (144 atoms): 126 s on one H100.", "DD-r²SCAN in our DFT code: both charges' relaxations, the points of both curves, and the searches for lower electronic states (144 atoms): 204 s on one H100.", "DD-r²SCAN relaxation of the perfect supercell, and band edges in the primitive cell, in our DFT code (144 atoms): 24 s on one H200.", "HISS in our DFT code: both charges' relaxations, the points of both curves, and the searches for lower electronic states (144 atoms): 229 s on one H100.", "HISS relaxation of the perfect supercell, and band edges in the primitive cell, in our DFT code (144 atoms): 33 s on one H200.", "r²SCAN in our DFT code: both charges' relaxations, the points of both curves, and the searches for lower electronic states (144 atoms): 809 s on 32 vCPUs (AMD EPYC 9755).", "r²SCAN relaxation of the perfect supercell, and band edges in the primitive cell, in our DFT code (144 atoms): 12 s on 32 vCPUs (AMD EPYC)."]}